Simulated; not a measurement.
{"formula": "Tl3Ni2PaO6", "space_group": "C2/m", "property": "band gap", "method": {"name": "HSE06, without phonons or spin–orbit coupling, but for the values that name the coupling", "program": "dft", "known_error": "In our tests on 44 magnetic insulators of 3d metals, HSE06 missed the measured gap, mostly an edge of absorption, by 0.7 eV on average, and was usually too wide."}, "notes": ["Whether the gap is direct is judged in the zone of the magnetic cell, which is twice as large as the crystal's primitive cell and folds its bands.", "That is with the moments along c, and is only an estimate, since a magnet's band edges may be other states in the two methods.", "The remaining notes are on the crystal's structure and ground state.", "Few compounds of Pa have been made, so a missing competing phase is likelier than usual.", "r²SCAN+U can choose the wrong magnetic order, or give one to a crystal that really has none."], "structure": {"cell": {"a": 5.601, "b": 9.71, "c": 6.75, "beta": 105.88}, "sites": [["Tl", "2a", 0, 0, 0], ["Tl", "4g", 0, 0.3289, 0], ["Ni", "4h", 0, 0.1665, 0.5], ["Pa", "2d", 0, 0.5, 0.5], ["O", "4i", 0.2169, 0, 0.6674], ["O", "8j", 0.2254, 0.3302, 0.6698]], "relaxed_in": "r²SCAN+U (U = 2.4 eV on Ni)", "starting_structure": "a calculated one from the Alexandria database"}, "values": {"band_gap_eV": 1.29, "gap_type": "indirect", "least_direct_gap_eV": 1.49, "band_gap_with_spin_orbit_eV": 1.12, "sizes_of_the_largest_moments_within_atomic_spheres_μB": {"Ni": 1.71}}, "ground_state": {"method": "r²SCAN+U", "program": "dft", "energy_above_hull_meV_per_atom": 151, "band_gap_eV": 0.98, "band_gap_with_spin_orbit_eV": 0.81, "magnetic_order": "antiferromagnetic"}, "notes_on_the_results": {"notes": ["The gap with spin–orbit coupling is HSE06's, less the 0.17 eV that the coupling takes from the gap in r²SCAN+U on this structure.", "The coupling changes the ground state's gap by at most a third, and on average narrows its direct gaps by under a third of the least one, so the bands are taken not to be inverted by it."]}, "run_times": {"this_property": ["HSE06 single point with band energies (24 atoms, 30 k-points, bands at 6 k-points, spin-polarised): 11 min on 16 vCPUs (Intel Xeon).", "PBEsol+U single point (24 atoms, 9 k-points, spin-polarised): 27 s on 4 vCPUs (Intel Xeon).", "HSE06 single point (24 atoms, 30 k-points, spin-polarised): 5.7 min on 16 vCPUs (Intel Xeon).", "Together these used 4.4 vCPU-hours."]}}